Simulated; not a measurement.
{"formula": "CuAuSn3", "space_group": "P-1", "property": "relaxed structure and formation energy", "method": {"name": "r²SCAN", "program": "dft", "known_error": "On alloys and other crystals with few anions or none in our tests, it missed measured formation enthalpies by 0.05 eV per atom and volumes by 1.5% on average. Its competing phases and elements may have used any of our builds. Put on one zero, their energies agreed within 0.13 meV per atom in nine of ten, but about one magnetic run in fifty ended in another state."}, "notes": ["The values with spin–orbit coupling rest on a further run, with no atom moved. All the others leave it out.", "The hull is built from a list of measured and predicted phases of these elements, in the same method. Most of those were relaxed by a learned potential and then loosely by DFT, which in a few left the potential's cell as it was.", "In our tests the cohesive energies of 22 transition metals missed by 0.4 eV per atom on average, and a compound carries its elements' errors in proportion.", "The states at the Fermi level are averaged over about 0.1 eV.", "A label such as Sn1 counts that element's sites, in the structure's order.", "The crystal's structure is within 0.1 Å of space group C2/m.", "The formation energy is relative to fcc Cu, fcc Au and grey Sn.", "Our list of phases has no other structure of this formula, so none was compared.", "r²SCAN puts grey tin, the reference for Sn, about 0.1 eV per atom too far below white tin, the metal (against the real difference in Mehl et al., arXiv:2010.07168). So a metal's formation energy can be about 0.1 eV too high for each Sn atom, as our fit to measured intermetallics also finds, with a wide scatter. That changes its energy above the hull only where elemental Sn is a competing phase."], "values": {"formation_energy_eV_per_atom": 0.055, "energy_above_hull_meV_per_atom": 119, "cohesive_energy_eV_per_atom": 3.36, "band_gap_eV": 0.0, "states_at_fermi_level_per_eV_per_atom": 0.41, "unenhanced_sommerfeld_coefficient_mJ_per_K2_per_mol_of_atoms": 0.97, "density_g_per_cm3": 9.45, "volume_Å3_per_atom": 21.68, "magnetic_order": "none", "formation_energy_with_spin_orbit_eV_per_atom": 0.059, "band_gap_with_spin_orbit_eV": 0.0, "states_at_fermi_level_with_spin_orbit_per_eV_per_atom": 0.42, "dimensions_of_bonding": 3, "is_polar": false, "nearest_neighbours_Å": {"Cu–Cu": 2.59, "Cu–Sn": 2.72, "Au–Sn": 2.84}, "neighbours": {"Cu": "2 Cu at 2.59 Å and 7 Sn at 2.72 to 2.85 Å", "Au": "8 Sn (6 at 2.84 to 2.95 and 2 at 3.47 to 3.48 Å) and 1 Au at 3.03 Å", "Sn1": "1 Cu at 2.72 Å, 4 Au (2 at 2.84, 1 at 3.47 and 1 at 3.48 Å) and 4 Sn at 3.23 to 3.44 Å", "Sn2": "3 Cu (1 at 2.84 and 2 at 2.85 Å), 3 Au (1 at 2.87, 1 at 2.94 and 1 at 2.95 Å) and 4 Sn (2 at 3.31, 1 at 3.42 and 1 at 3.44 Å)", "Sn3": "3 Cu (1 at 2.73, 1 at 2.74 and 1 at 2.81 Å), 1 Au at 2.93 Å and 5 Sn at 3.07 to 3.31 Å"}, "shortest_distances_of_other_pairs_Å": {"Cu–Au": 4.0}, "lowest_mixture_of_other_formulas": [{"formula": "CuAuSn2", "space_group": "P-3m1", "share_of_atoms": 0.8, "formation_energy_eV_per_atom": -0.079, "structure_is_from": "OQMD"}, {"formula": "Sn", "share_of_atoms": 0.2}], "energy_above_that_mixture_meV_per_atom": 119}, "structure": {"cell": {"a": 4.035, "b": 7.194, "c": 7.788, "alpha": 93.43, "beta": 89.97, "gamma": 106.05}, "sites": [["Cu", "2i", 0.2032, 0.4052, 0.0566], ["Au", "2i", 0.3915, 0.7816, 0.4677], ["Sn", "2i", 0.0613, 0.1222, 0.2844], ["Sn", "2i", 0.2376, 0.4762, 0.7007], ["Sn", "2i", 0.4042, 0.8115, 0.0943]], "relaxed_in": "r²SCAN", "before_relaxation": {"source": "a calculated one from the Alexandria database", "space_group": "P-1", "cell": {"a": 4.08, "b": 7.241, "c": 7.864, "alpha": 90.9, "beta": 90.36, "gamma": 105.58}, "sites": [["Cu", "2i", 0.2028, 0.4046, 0.063], ["Au", "2i", 0.3915, 0.7902, 0.4532], ["Sn", "2i", 0.0544, 0.1034, 0.2917], ["Sn", "2i", 0.2399, 0.4815, 0.695], ["Sn", "2i", 0.4003, 0.8045, 0.0799]]}}, "notes_on_the_results": {"notes": ["DFT reaches this structure both by itself and after a learned potential has taken the relaxation's first steps. No distortion of lower symmetry was looked for, except any that an order of spins or orbitals brings, so the crystal may be unstable against one.", "No lower state came from starting with parallel spins."]}, "run_times": {"relaxation_and_ground_state": ["The learned potential PET-MAD, first guess at the structure, which DFT may not use (10 atoms): 13 s on 4 vCPUs (AMD EPYC).", "r²SCAN single point, 2 runs (10 atoms, 48 k-points, spin-polarised): 25 to 26 s each on 4 vCPUs (AMD EPYC).", "r²SCAN single point, 6 runs (10 atoms, 162 k-points, light settings): from 6 s to 15 s (spin-polarised) on 16 vCPUs (AMD EPYC), summing to 63 s.", "r²SCAN relaxation, 6 runs (10 atoms): from 10 s (72 k-points, 5 steps) to 59 s (480 k-points, 8 steps) on 16 vCPUs (AMD EPYC), summing to 3.4 min.", "r²SCAN single point with band energies (10 atoms, 240 k-points, bands at 511 k-points): 27 s on 16 vCPUs (AMD EPYC).", "r²SCAN single point with density of states (10 atoms, 84 k-points, 672-point k-mesh for the density of states): 21 s on 16 vCPUs (AMD EPYC).", "r²SCAN+SOC single point with density of states (10 atoms, 84 k-points, 672-point k-mesh for the density of states): 76 s on 16 vCPUs (AMD EPYC).", "Together these used 1.8 vCPU-hours."]}}